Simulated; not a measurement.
{"formula": "Rb2NdYS4", "space_group": "P2/m", "property": "relaxed structure and formation energy", "method": {"name": "r²SCAN+rVV10", "program": "our DFT code"}, "notes": ["A learned potential took the relaxation's first steps, and DFT finished it. No distortion of lower symmetry was looked for, except any that an order of spins or orbitals brings, so the crystal may be unstable against one.", "The hull is built from a list of measured and predicted phases of these elements, in the same method. Most of those were relaxed by a learned potential and then loosely by DFT, which in a few left the potential's cell as it was.", "A label such as Rb1 counts that element's sites, in the structure's order.", "The formation energy is relative to bcc Rb, double hcp Nd, hcp Y (ferromagnetic in r²SCAN+rVV10, unlike the real metal; the moments lower that metal by about 40 meV per Y atom) and orthorhombic S₈.", "Our list of phases has no other structure of this formula, so none was compared.", "Nd is calculated as trivalent, with its 4f electrons held in the core, so their moment and levels are left out. Its PAW file is pslibrary's, regenerated with an added f projector that was set by agreement with VASP.", "Holding 4f in the core leaves false steps in formation energy from one lanthanide to the next. The energy above the hull mostly cancels these steps. A frozen 4f shell overstates the lanthanides' contraction. In our r²SCAN tests against measured cells, insulators' volumes were typically 2% too large with Pr or Nd and 1 to 2% too small with Dy to Tm, against 0.5% too large with Y, La or Lu.", "The gap in r²SCAN+rVV10 is usually too narrow, but the 4f levels that are left out, above all Pr's and Tb's, can really lie inside a wide gap, and make the real one narrower still."], "values": {"formation_energy_eV_per_atom": -2.152, "energy_above_hull_meV_per_atom": 5, "band_gap_eV": 2.56, "gap_is_direct": true, "least_direct_gap_eV": 2.56, "density_g_per_cm3": 3.94, "volume_Å3_per_atom": 28.02, "magnetic_order_without_4f_moments": "none", "dimensions_of_bonding": 3, "is_polar": false, "nearest_neighbours_Å": {"Y–S": 2.77, "Nd–S": 2.84, "Rb–S": 3.29}, "neighbours": {"Rb1": "6 S (4 at 3.34 and 2 at 3.35 Å) [RbS₆ octahedron, angles 76 to 104°]", "Rb2": "6 S at 3.29 Å [RbS₆ octahedron, angles 76 to 104°]", "Nd": "6 S (4 at 2.84 and 2 at 2.85 Å) [NdS₆ octahedron, angles 85 to 95°]", "Y": "6 S (2 at 2.77 and 4 at 2.79 Å) [YS₆ octahedron, angles 85 to 95°]", "S1": "1 Y at 2.77 Å, 2 Nd at 2.84 Å and 3 Rb (2 at 3.29 and 1 at 3.35 Å)", "S2": "2 Y at 2.79 Å, 1 Nd at 2.85 Å and 3 Rb (1 at 3.29 and 2 at 3.34 Å)"}, "lowest_mixture_of_other_formulas": [{"formula": "RbNdS2", "space_group": "R-3m", "share_of_atoms": 0.5, "formation_energy_eV_per_atom": -2.133, "structure_is_from": "the Materials Project"}, {"formula": "RbYS2", "space_group": "R-3m", "share_of_atoms": 0.5, "formation_energy_eV_per_atom": -2.182, "structure_is_from": "the Materials Project"}], "energy_above_that_mixture_meV_per_atom": 5}, "structure": {"cell": {"a": 7.138, "b": 4.12, "c": 7.983, "beta": 107.33}, "sites": [["Rb", "1a", 0, 0, 0], ["Rb", "1e", 0.5, 0.5, 0], ["Nd", "1f", 0, 0.5, 0.5], ["Y", "1g", 0.5, 0, 0.5], ["S", "2m", 0.2405, 0, 0.6986], ["S", "2n", 0.2755, 0.5, 0.3046]], "relaxed_in": "r²SCAN+rVV10", "before_relaxation": {"source": "a calculated one from the Alexandria database", "space_group": "P2/m", "cell": {"a": 7.199, "b": 4.156, "c": 8.073, "beta": 107.28}, "sites": [["Rb", "1a", 0, 0, 0], ["Rb", "1e", 0.5, 0.5, 0], ["Nd", "1f", 0, 0.5, 0.5], ["Y", "1g", 0.5, 0, 0.5], ["S", "2m", 0.2392, 0, 0.6962], ["S", "2n", 0.2758, 0.5, 0.3066]]}}, "notes_on_the_results": {"notes": ["Through its 6 S, Nd shares edges with 2 Nd and 4 Y. Through its 6 S, Y shares edges with 4 Nd and 2 Y. That count leaves out Rb.", "No moments survive from a start with parallel spins.", "The band gap is direct, at Γ."], "on_the_method": {"known_error": "On compounds with a large volume per atom in our tests, it missed measured formation enthalpies by 0.06 eV per atom and volumes by 1.7% on average. Its competing phases and elements may have used any of our builds. Put on one zero, their energies agreed within 0.13 meV per atom in nine of ten, but about one magnetic run in fifty ended in another state."}}, "run_times": {"relaxation_and_ground_state": ["The learned potential PET-OMat, first guess at the structure, which DFT may not use (8 atoms): 11 s on 4 vCPUs (AMD EPYC).", "Our DFT code, r²SCAN+rVV10 single point, 2 runs (8 atoms): 13 s (168 k-points) and 23 s (48 k-points, spin-polarised) on 4 vCPUs (Intel Xeon).", "Our DFT code, r²SCAN+rVV10 relaxation (8 atoms, 48 k-points, 4 steps): 28 s on 4 vCPUs (Intel Xeon).", "Our DFT code, r²SCAN+rVV10 single point with band energies (8 atoms, 48 k-points, bands at 96 k-points): 8 s on 16 vCPUs (Intel Xeon).", "Our DFT code, r²SCAN+rVV10 single point with band energies (8 atoms, 48 k-points, bands at 21 k-points): 10 s on 4 vCPUs (Intel Xeon).", "Together these used 7.8 vCPU-minutes."]}}